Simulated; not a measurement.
{"formula": "Cu2ZnSnSe2S2", "space_group": "Fmm2", "property": "phonon spectrum", "method": {"name": "harmonic phonons by finite displacements in r²SCAN", "program": "The DFT code for the forces and phonopy 4.13 for the dynamical matrices, with our own scripts for the force constants, their interpolation and the sums", "known_error": "In our tests of r²SCAN on insulators without moments, the highest optical frequency at Γ, without any longitudinal shift, was typically 1.3% from the measured one (91 crystals) and the entropy at 298 K 1.2% (62), with nine in ten within about 6 and 4%, but one soft polar mode was 30% too low. Those tests had phonopy's usual interpolation, and not this one, which hasn't been tested against measurement. It's least sure for the softest sound waves, which it can make too stiff or too soft, and so for the displacements, above all in layers, chains or molecules."}, "notes": ["The force constants are from frozen waves at 5 distinct wavevectors, on a superlattice that is at least 11 Å across.", "The sums over the modes are given whether or not the crystal survives to each temperature, and leave out anharmonicity and thermal expansion.", "An instability between the calculated wavevectors could be missed, as could a weak one to a uniform strain.", "The Debye temperature is that of a Debye spectrum with the same mean frequency, and can lie far from the usual one, which rests on the sound waves.", "Wavevectors q are in the reciprocal axes of the conventional cell.", "The values leave out spin–orbit coupling.", "The remaining notes are on the crystal's structure and ground state.", "r²SCAN puts Cu's and Ag's filled d levels too high, so such a compound's gap is typically 0.6 to 1.1 eV too narrow, and can close."], "caution": "Some of these results are doubtful; see the notes after them.", "values": {"has_imaginary_modes": false, "highest_frequency_cm-1": 327, "optical_frequencies_at_gamma_cm-1": [64, 70, 73, 86, 87, 102, 146, 146, 158, 169, 184, 193, 205, 217, 228, 259, 272, 286, 294, 310, 316], "frequencies_at_zone_boundary_cm-1": {"q = (1, 0, 0)": [46, 54, 56, 59, 61, 63, 81, 86, 133, 141, 142, 147, 169, 191, 193, 199, 219, 231, 262, 268, 293, 298, 306, 326], "q = (0, 0, 1)": [48, 56, 62, 63, 67, 73, 75, 89, 109, 118, 151, 164, 172, 187, 194, 206, 212, 229, 265, 273, 294, 294, 309, 322], "q = (0, 1, 0)": [49, 49, 54, 58, 60, 67, 84, 87, 134, 136, 144, 153, 170, 190, 193, 209, 213, 230, 258, 269, 293, 296, 303, 319], "q = (1/2, 1/2, 1/2)": [57, 61, 67, 69, 80, 81, 90, 93, 117, 127, 143, 144, 180, 181, 198, 201, 206, 236, 271, 280, 281, 296, 301, 327]}, "dispersion_cm-1": {"(ζ, 0, 0)": {"ζ = 0": [0, 0, 0, 64, 70, 73, 86, 87, 102, 146, 146, 158, 169, 184, 193, 205, 217, 228, 259, 272, 286, 294, 310, 316], "ζ = 1/4*": [22, 27, 47, 70, 72, 74, 82, 85, 102, 145, 145, 154, 173, 182, 194, 207, 215, 229, 260, 273, 287, 295, 304, 321], "ζ = 1/2*": [39, 53, 67, 69, 70, 76, 79, 91, 101, 143, 144, 149, 177, 181, 195, 205, 215, 231, 262, 272, 292, 297, 301, 325], "ζ = 3/4*": [50, 57, 62, 64, 67, 69, 73, 86, 122, 142, 143, 147, 172, 188, 194, 201, 218, 231, 262, 270, 293, 298, 304, 326], "ζ = 1": [46, 54, 56, 59, 61, 63, 81, 86, 133, 141, 142, 147, 169, 191, 193, 199, 219, 231, 262, 268, 293, 298, 306, 326]}, "(0, ζ, 0)": {"ζ = 0": [0, 0, 0, 64, 70, 73, 86, 87, 102, 146, 146, 158, 169, 184, 193, 205, 217, 228, 259, 272, 286, 294, 310, 316], "ζ = 1/4*": [21, 27, 49, 64, 72, 75, 81, 91, 100, 144, 146, 157, 170, 185, 196, 202, 212, 233, 264, 272, 288, 290, 309, 316], "ζ = 1/2*": [38, 52, 65, 66, 69, 82, 91, 91, 93, 142, 147, 154, 171, 187, 198, 202, 207, 236, 272, 276, 278, 291, 308, 317], "ζ = 3/4*": [47, 57, 62, 64, 67, 72, 72, 93, 119, 140, 146, 153, 171, 189, 195, 206, 209, 233, 263, 271, 290, 294, 305, 318], "ζ = 1": [49, 49, 54, 58, 60, 67, 84, 87, 134, 136, 144, 153, 170, 190, 193, 209, 213, 230, 258, 269, 293, 296, 303, 319]}, "(0, 0, ζ)": {"ζ = 0": [0, 0, 0, 64, 70, 73, 86, 87, 102, 146, 146, 158, 169, 184, 193, 205, 217, 228, 259, 272, 286, 294, 310, 316], "ζ = 1/4*": [19, 19, 33, 64, 70, 72, 84, 85, 100, 145, 147, 159, 170, 184, 193, 206, 215, 228, 260, 272, 288, 294, 310, 316], "ζ = 1/2*": [34, 36, 63, 65, 68, 68, 80, 81, 96, 140, 149, 161, 171, 186, 194, 207, 212, 228, 262, 273, 292, 294, 310, 317], "ζ = 3/4*": [45, 49, 64, 66, 66, 75, 77, 91, 91, 130, 151, 163, 172, 187, 194, 206, 212, 229, 264, 273, 294, 294, 309, 320], "ζ = 1": [48, 56, 62, 63, 67, 73, 75, 89, 109, 118, 151, 164, 172, 187, 194, 206, 212, 229, 265, 273, 294, 294, 309, 322]}}, "density_of_states": {"bin_width_cm-1": 20, "percent_of_modes": [0, 1, 7, 17, 9, 2, 5, 9, 4, 9, 8, 4, 0, 8, 8, 5, 4]}, "mean_frequency_cm-1": 169, "mean_frequency_by_element_cm-1": {"Cu": 116, "Zn": 140, "Sn": 139, "Se": 158, "S": 262}, "debye_temperature_of_the_mean_frequency_K": 323, "widest_gap_cm-1": 22, "branch_groups": [{"branches": 17, "range_cm-1": [0, 219], "kinetic_energy_percent": {"Cu": 34, "Se": 32, "Zn": 16, "Sn": 13}}, {"branches": 1, "range_cm-1": [228, 236], "kinetic_energy_percent": {"Se": 55, "Sn": 40}}, {"branches": 5, "range_cm-1": [258, 310], "kinetic_energy_percent": {"S": 84}}, {"branches": 1, "range_cm-1": [316, 327], "kinetic_energy_percent": {"S": 84, "Sn": 14}}], "zero_point_energy_meV_per_atom": 31.4, "vibrational_free_energy_meV_per_atom": {"50 K": 31, "100 K": 26, "200 K": 5, "298 K": -26, "600 K": -165, "1000 K": -408}, "vibrational_entropy_J_per_K_mol_atoms": {"50 K": 4.7, "100 K": 12.9, "200 K": 26.1, "298 K": 35.1, "600 K": 51.9, "1000 K": 64.5}, "isochoric_heat_capacity_J_per_K_mol_atoms": {"50 K": 8.2, "100 K": 15.7, "200 K": 21.6, "298 K": 23.3, "600 K": 24.5, "1000 K": 24.8}, "isochoric_specific_heat_at_298_K_J_per_g_K": 0.35, "mean_on_site_force_constant_N_per_m": {"Cu": 62, "Zn": 94, "Sn": 186, "Se": 135, "S": 140}, "rms_displacement_along_one_axis_at_298_K_Å": {"Cu": 0.129, "Zn": 0.112, "Sn": 0.095, "Se": 0.099, "S": 0.098}, "rms_displacement_along_one_axis_at_0_K_Å": {"Cu": 0.054, "Zn": 0.049, "Sn": 0.038, "Se": 0.042, "S": 0.051}, "rms_displacement_by_axis_at_298_K_Å": {"Cu": {"a": 0.134, "b": 0.122, "c": 0.132}, "Zn": {"a": 0.111, "b": 0.112, "c": 0.112}, "Sn": {"a": 0.096, "b": 0.094, "c": 0.094}, "Se": {"a": 0.106, "b": 0.095, "c": 0.095}, "S": {"a": 0.095, "b": 0.101, "c": 0.096}}}, "structure": {"cell": {"a": 7.794, "b": 7.877, "c": 11.151}, "sites": [["Cu", "8b", 0.25, 0.25, 0], ["Zn", "4a", 0, 0, 0.2283], ["Sn", "4a", 0, 0, 0.7349], ["Se", "8c", 0, 0.2388, 0.3705], ["S", "8d", 0.2447, 0, 0.1036]], "relaxed_in": "r²SCAN", "starting_structure": "a calculated one from the Materials Project"}, "ground_state": {"method": "r²SCAN", "program": "dft", "energy_above_hull_meV_per_atom": 21, "magnetic_order": "none"}, "notes_on_the_results": {"notes": ["For the interpolation, each force constant is shared among its pair's periodic images, with weights that fall as the seventh power of their distance, and the shares are then adjusted to meet Born and Huang's conditions of rotational invariance and zero stress. That leaves the modes at the superlattice's own wavevectors as they were calculated.", "With so small a gap the electrons are smeared by 0.15 eV, as a metal's are, which can put some of them across it.", "The band gap in r²SCAN is too small for Born charges, so the LO–TO splitting is left out near Γ, and the top of each band of modes may be too low. So may the highest frequency, and any gap between the bands may be too wide or not be real.", "The zone's boundary is listed only where a wave doubles the cell. The softest mode there has 55% of its kinetic energy on Cu and 45% on Se, and moves the atoms mostly along a. Cu moves furthest.", "The dispersion's lines are in the reciprocal axes of the conventional cell, and run from Γ up to the wave that doubles the primitive cell. A point with * is interpolated, which is least sure for the lowest branches, and can make a real mode imaginary, or an imaginary one real. Without the LO–TO splitting, its longitudinal modes may be too low at ζ = 0, and any interpolated point is less sure."]}, "run_times": {"this_property": ["r²SCAN single point (8 atoms, 600 k-points): 51 s on 4 vCPUs (AMD EPYC).", "r²SCAN single point, 62 runs: from 21 s (8 atoms, 600 k-points) to 88 s (16 atoms, 300 k-points) on 16 vCPUs (AMD EPYC), summing to 62 min.", "phonopy, phonon spectrum and thermal properties from given force constants (8 atoms): 1 s on 4 vCPUs (AMD EPYC).", "phonopy, phonon spectrum and thermal properties from given force constants (8 atoms): 1 s on 1 vCPU (Intel Xeon).", "phonopy, phonon density of states from given force constants (8 atoms): 1 s on 1 vCPU (Intel Xeon).", "phonopy, phonon dispersion from given force constants (8 atoms): 1 s on 1 vCPU (Intel Xeon).", "Together these used 17 vCPU-hours."]}}